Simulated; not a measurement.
{"formula": "Na2MgCrH6", "space_group": "P4/mmm", "property": "electric field gradients and quadrupole couplings", "method": {"name": "r²SCAN", "program": "dft", "known_error": "In our tests on 74 crystals, none a known magnet or with a U, 83 quadrupole couplings lay typically 10% from the measured ones, but small ones can be far off, and in four salts with nearly degenerate d orbitals Fe's Mössbauer splittings were mostly 1.6 to 3 times too large."}, "notes": ["The gradients are for atoms at rest. Vzz is the tensor's principal value of largest size. A coupling is the size of eQVzz/h, for the isotope's tabulated quadrupole moment Q (Stone, IAEA, INDC(NDS)-0833, 2021). A site's number counts its element's sites in the structure's order.", "The gradients are those of the magnetic state, whose order, uneven filling of the orbitals or slight distortion can give a site a gradient or an asymmetry that the structure's symmetry forbids. Where it makes a site's atoms differ, the largest is given. An NQR line leaves out the hyperfine field of that order, which would split it.", "Our tests had no ²H.", "The remaining notes are on the crystal's structure and ground state.", "r²SCAN can give a metal moments that are too large, or that the real one lacks, and can choose the wrong order.", "r²SCAN puts the magnetic metals Cr, Fe and Co too low in energy beside many of their compounds, so this crystal's energy above the hull may be too high."], "caution": "The crystal's structure or ground state is in some doubt; see the notes after the results.", "structure": {"cell": {"a": 3.782, "c": 7.397}, "sites": [["Na", "2g", 0, 0, 0.2622], ["Mg", "1c", 0.5, 0.5, 0], ["Cr", "1d", 0.5, 0.5, 0.5], ["H", "2e", 0, 0.5, 0.5], ["H", "2f", 0, 0.5, 0], ["H", "2h", 0.5, 0.5, 0.2613]], "relaxed_in": "r²SCAN", "starting_structure": "a calculated one, made by putting other elements into a structure from the Materials Project or the Crystallography Open Database and relaxing it with the learned potential PET-OMat"}, "values": {"sites": {"Na": {"Vzz_1e21_V_per_m2": 0.01}, "Mg": {"Vzz_1e21_V_per_m2": 0.9, "asymmetry": 0.0, "isotope": "25Mg", "quadrupole_coupling_size_MHz": 4.33, "highest_NQR_line_MHz": 1.3}, "Cr": {"Vzz_1e21_V_per_m2": -0.56, "asymmetry": 0.0, "isotope": "53Cr", "quadrupole_coupling_size_MHz": 2.04, "highest_NQR_line_MHz": 1.02}, "H1": {"Vzz_1e21_V_per_m2": 0.67, "asymmetry": 0.02, "isotope": "2H", "quadrupole_coupling_size_MHz": 0.046, "highest_NQR_line_MHz": 0.035}, "H2": {"Vzz_1e21_V_per_m2": 0.77, "asymmetry": 0.01, "isotope": "2H", "quadrupole_coupling_size_MHz": 0.053, "highest_NQR_line_MHz": 0.04}, "H3": {"Vzz_1e21_V_per_m2": 0.98, "asymmetry": 0.0, "isotope": "2H", "quadrupole_coupling_size_MHz": 0.068, "highest_NQR_line_MHz": 0.051}}}, "ground_state": {"method": "r²SCAN", "program": "dft", "energy_above_hull_meV_per_atom": 38, "magnetic_order": "antiferromagnetic", "kind_of_order_is_decided_in_this_method": false}, "notes_on_the_results": {"notes": ["At Mg, Cr, H1, H2 and H3, a coarser mesh of k-points may change the gradient by up to a quarter, or by 0.04 × 10²¹ V/m² where it is small.", "At Na the asymmetry comes out as 0.00, with Vzz along c, and 23Na's coupling and highest NQR line as 0.019 and 0.01 MHz. Only Vzz is given as a value, and it shows only that the gradient is near zero, since in a metal so small a one may be mostly the k-mesh's noise.", "The remaining notes are on the crystal's structure and ground state.", "The magnetic order is undecided, since the lowest states are too close to rank with confidence."]}, "run_times": {"this_property": ["r²SCAN single point with electric field gradients, 2 runs (20 atoms, spin-polarised): 5 s (400 k-points) and 7 s (864 k-points) on 16 vCPUs (AMD EPYC)."]}}